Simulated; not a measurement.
{"formula": "HfZr3O", "space_group": "Pm-3m", "property": "orbital make-up of the electronic states", "method": {"name": "r²SCAN, with Löwdin's projections of the states", "program": "our DFT code", "known_error": "In our tests on 61 crystals, our DFT code and VASP agreed within 0.05 eV on a centre and 1 point on a share nine times in ten, but another choice of orbitals often changes a share by 10 to 60% of itself, and typically moves a centre by 0.1 eV, or by 0.3 for an early metal's d and 0.7 for a metal's p."}, "notes": ["Our DFT code projects the states on free atoms' orbitals, made orthogonal by Löwdin's method, and our own script averages over energy, so counts and shares are approximate.", "A shell's centre is the mean energy of the middle 80% of its filled states, over all its element's atoms, and its marks are the means around their 10% and 90% points. Its count includes its share of the bonds, so a formally empty shell has one too.", "What a shell has below the lowest energy that is counted, as in the 2s bands of N, O and F, is left out, so its count can be short.", "Energies are from the Fermi level, and states are counted down to −12 eV. A shell may have gaps between its marks, so its centre is a mean and needn't be a level. Weight in a distant band can pull a mark far out, and the centre too.", "Densities of states are of both spins, and are converged to about 5%, except beside narrow peaks and in dips. Those at the Fermi level are averaged over about 0.1 eV, so beside a steep edge they take in its tail.", "The rest of the states lies in shells that aren't named, such as most elements' outer s, or in no orbital, as between the atoms. Most metals' empty p shells aren't projected on, so their neighbours' counts and shares take in part of that weight.", "These states are calculated without spin–orbit coupling, which would split Hf 5d."], "values": {"filled_shells": {"Hf 5d": {"electrons_per_atom": 3.0, "centre_eV": -1.27, "lower_mark_eV": -2.5, "upper_mark_eV": -0.2}, "Zr 4d": {"electrons_per_atom": 3.0, "centre_eV": -1.75, "lower_mark_eV": -5.5, "upper_mark_eV": -0.4}, "O 2p": {"electrons_per_atom": 4.8, "centre_eV": -7.0, "lower_mark_eV": -7.8, "upper_mark_eV": -5.8}}, "states_at_the_fermi_level_per_eV_per_atom": 0.68, "mean_states_per_eV_per_atom_in_ranges_from_the_fermi_level": {"−1.5 to 0 eV": 0.85, "−0.3 to 0 eV": 0.85, "0 to 0.3 eV": 0.58, "0 to 1.5 eV": 0.88}, "shares_at_the_fermi_level_percent": {"Zr 4d": 54, "Hf 5d": 27, "O 2p": 1, "the rest": 18}, "states_at_the_fermi_level_per_eV_per_atom_of_its_element": {"Hf 5d": 0.91, "Zr 4d": 0.62, "O 2p": 0.031}}, "structure": {"cell": {"a": 4.534}, "sites": [["Hf", "1a", 0, 0, 0], ["Zr", "3c", 0, 0.5, 0.5], ["O", "1b", 0.5, 0.5, 0.5]], "relaxed_in": "r²SCAN", "starting_structure": "a calculated one from the Alexandria database"}, "ground_state": {"method": "r²SCAN", "program": "our DFT code", "energy_above_hull_meV_per_atom": 38, "magnetic_order": "none"}, "notes_on_the_results": {"notes": ["Within 1.5 eV of the Fermi level the density of states, per eV and atom and averaged over about 0.1 eV, is highest (1.34) at +1.20 eV. Within 1.5 eV of the Fermi level it is lowest (0.54) at +0.25 eV."]}, "run_times": {"this_property": ["Our DFT code, r²SCAN single point with density of states (5 atoms, 8×8×8 k-mesh, 15×15×15 k-mesh for the density of states): 9 s on 4 vCPUs (AMD EPYC)."]}}